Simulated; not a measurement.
{"property": "XPS core-level shifts at a defect", "host": "litharge-type SnO", "formula": "SnO", "space_group": "P4/nmm", "defect": "Na on a site of Sn next to a vacancy of O", "symbol": "Na_Sn–v_O(+1)", "charge": 1, "series": ["Core-level shifts of Na in litharge-type SnO", "Core-level shifts of the host's atoms around a guest on a site of Sn next to a vacancy of O in litharge-type SnO"], "method": "Every value is calculated by DFT, and not measured, in the plane-wave PAW program VASP 6.6.1. The cell has 120 sites, on a lattice from r²SCAN in our DFT code, with one mean-value k-point, a cutoff of 410 eV, a finer grid for the density than usual and the PAW files Na_pv, O and Sn_d. The start is the lowest state of this charge in an earlier search of many sites, shapes and spins, in r²SCAN and HSE06. Its relaxation is in the meta-GGA r²SCAN, as a closed shell. That state's bonds, charges and core levels are used to choose at most three atoms, within 5.5 Å of the defect. On that structure, r²SCAN, the screened hybrid HSE06 and the GGA PBEsol give each one's binding energy as the difference of two total energies (ΔSCF), without and with a whole core hole. Its electron leaves the cell, the valence electrons relax, and the atoms and the other core electrons are held. The hole has no spin, and there is no spin–orbit coupling. Such an energy holds a constant of the PAW file, so only its shift is given, from a reference in the same supercell. Our own code aligns each cell with the perfect one by its far atoms' core levels, and takes out the potential of a charged defect's images, as Kumagai and Oba's point charges (Phys. Rev. B 89, 195205) in the crystal's calculated static permittivity. Bader charges are from critic2, with the smooth valence density summed in the whole density's basins, so they can differ from all-electron ones. The warm-ups start from neutral atoms' density, which in a charged cell draws a harmless warning from VASP's mixer (BRMIX).", "definitions": "A positive shift is to a higher binding energy. It's that between two peaks of one sample, with one Fermi level, in the limit of few defects. A defect that moves the Fermi level also moves all the peaks together, which isn't counted. A charged defect's own potential is counted, with no screening by free carriers or by a nearby defect of the other sign. The initial-state part is from the Kohn–Sham core level in the ground state, and the screening part is the rest, which is negative where the electrons screen the hole better than at the reference. The final state is the one that an SCF with a closed shell reached, and there are no satellites, widths or intensities. Few atoms lie beside a dilute defect, so a shift doesn't show that its peak could be seen. A small v is a vacancy.", "lab_check": "This method missed its lab check, whose mark was a mean miss of 25%. On 36 shifts of a host's atom with one or two known bonds changed, r²SCAN's mean miss was 0.63 eV, or 56% of the measured shifts' mean size (59% in HSE06 and 52% in PBEsol). Of the 34 that were measured at 0.3 eV or more, it gave 33 the right sign and 1 almost no shift, but it gave the smaller shift of Si–H in silicon the wrong sign. All are lines of O, C, Si, Ge or As, so no metal's line was checked, and none was measured at a lone defect in a bulk crystal. They are of the same bond at a surface, at an interface or in a film, where its strain, screening and charge differ. Our shift was too large in 13 of the 14 where our defect was charged (mostly O–H), and too small in 15 of the 22 where it was neutral. On 6 shifts between two forms of a guest, mostly in heavily doped or implanted samples, r²SCAN's mean miss was 2.55 eV (89%), with every sign right. Most of that miss is from two shifts in SiO₂ between forms of opposite charge, which it made about 2.5 times too large.", "known_error": "In our tests in r²SCAN, a cell about twice as large moved 35 shifts at 16 charged defects by a mean 0.02 eV (1.5% of their mean size) and at most 0.08, and 12 shifts at 6 neutral ones by a mean 0.04 eV (6%) and at most 0.15, at a deep defect in silicon. A cutoff of 600 eV with harder PAW files for the light elements moved 20 shifts by a mean 0.01 eV (0.7%). Like atoms' core levels in the perfect cells differ by up to 0.04 eV, and mostly by under 0.01, so a shift of under 0.1 eV means little. Searching 61 defects again, with three times the random moves, found a lower state at 7 of their 183 stable charges (4%).", "lines": [{"line": "Na 1s", "atom": "Na1", "which": "the defect's own Na", "neighbours_in_r²SCAN": "3 O at 2.27 to 2.31 Å", "Bader_charge_in_r²SCAN_e": 0.87, "against": "the line of Na_Sn(-1) in the same crystal", "shift_eV": {"r²SCAN": 0.76, "HSE06": 0.8, "PBEsol": 0.73}, "agreement_between_methods": "The three methods agree on the sign. They span 0.07 eV, or 9% of their mean size.", "parts_in_r²SCAN_eV": {"initial_state": 0.87, "screening": -0.11}, "alignment_and_images_included_in_r²SCAN_eV": 0.29, "reference_sites_in_r²SCAN": [{"neighbours": "4 O at 2.30 to 2.31 Å", "Bader_charge_e": 0.86}]}, {"line": "O 1s", "atom": "O2", "which": "the O whose bonds the defect changes most, or one of several such, which is on or near a site of its own, 2.3 Å from the nearest part of the defect", "neighbours_in_r²SCAN": "3 Sn at 2.13 to 2.18 Å and 1 Na at 2.27 Å", "Bader_charge_in_r²SCAN_e": -1.32, "against": "the line of O in the perfect crystal", "shift_eV": {"r²SCAN": -0.05, "HSE06": -0.06, "PBEsol": -0.05}, "agreement_between_methods": "The three methods agree that it's within 0.1 eV of zero. They span 0.01 eV.", "parts_in_r²SCAN_eV": {"initial_state": -0.23, "screening": 0.18}, "alignment_and_images_included_in_r²SCAN_eV": 0.01, "reference_sites_in_r²SCAN": [{"neighbours": "4 Sn at 2.23 Å", "Bader_charge_e": -1.32}]}, {"line": "Sn 3d", "atom": "Sn9", "which": "the Sn whose bonds the defect changes most, or one of several such, which is on or near a site of its own, 2.4 Å from the nearest part of the defect", "neighbours_in_r²SCAN": "3 O at 2.13 to 2.14 Å", "Bader_charge_in_r²SCAN_e": 1.25, "against": "the line of Sn in the perfect crystal", "shift_eV": {"r²SCAN": 0.16, "HSE06": 0.21, "PBEsol": 0.18}, "agreement_between_methods": "The three methods agree on the sign. They span 0.05 eV, or 27% of their mean size.", "parts_in_r²SCAN_eV": {"initial_state": 0.27, "screening": -0.11}, "alignment_and_images_included_in_r²SCAN_eV": 0.01, "reference_sites_in_r²SCAN": [{"neighbours": "4 O at 2.23 Å", "Bader_charge_e": 1.32}]}], "structure_in_r²SCAN": {"shape": "One Na lies on a 4-fold site of Sn, with 3 O at 2.27 to 2.31 Å. A 4-fold site of O is empty, 2.37 Å from the Na.", "largest_force_eV_per_Å": 0.03, "triplet_above_the_closed_shell_at_this_structure_and_k_point_eV": 0.81, "nearest_and_most_shifted_atoms": {"columns": "atom, x, y and z (Å from the defect's middle), Bader charge (e), and initial-state shift (eV; Na 1s, O 1s and Sn 3d) from its own site in the perfect crystal, or for one of the defect's own atoms from its reference", "rows": ["Na1 -0.007 1.032 -0.586 +0.87 +0.87", "O2 -0.069 2.941 0.644 -1.32 -0.23", "O3 1.963 0.822 0.599 -1.33 -0.05", "O4 1.671 -2.634 0.558 -1.32 +0.21", "O5 -1.944 0.743 0.646 -1.33 -0.11", "O6 -1.661 -2.732 0.562 -1.32 +0.27", "Sn7 2.073 -0.930 1.818 +1.26 +0.27", "Sn8 -2.054 -0.999 1.848 +1.25 +0.25", "Sn9 0.023 -3.077 -0.719 +1.25 +0.27", "Sn10 1.840 2.760 1.685 +1.33 +0.05", "Sn11 -1.908 2.723 1.706 +1.33 +0.03", "Sn12 -0.047 4.701 -0.547 +1.32 -0.04", "Sn13 -1.897 2.755 -3.256 +1.31 +0.18", "Sn14 1.908 2.779 -3.236 +1.30 +0.19", "Sn15 -3.777 0.804 -0.550 +1.31 +0.10", "Sn16 -1.832 -0.980 -3.270 +1.30 +0.16", "O17 0.053 -4.863 0.445 -1.32 +0.42", "O18 -3.853 -1.141 0.741 -1.31 +0.27", "O19 3.880 -1.071 0.718 -1.31 +0.29", "Sn20 -1.825 -4.801 1.710 +1.32 +0.32", "Sn21 1.861 -4.824 1.737 +1.31 +0.27", "O22 -3.679 -4.717 0.588 -1.32 +0.29"]}, "references": {"Na_Sn(-1)": "One Na lies on a 4-fold site of Sn, with 4 O at 2.30 to 2.31 Å."}, "primitive_cell_Å": ["3.8079 0.0000 0.0000", "0.0000 3.8079 0.0000", "0.0000 0.0000 4.9387"], "supercell_matrix": [[-1, -2, 2], [2, 1, 2], [-2, 3, 0]], "nearest_image_Å": 13}, "run_times": ["r²SCAN relaxation in VASP, with core levels and a triplet's single point, 2 runs (119 to 120 atoms): 741 to 1,055 s each on 16 vCPUs (AMD EPYC, Intel Xeon).", "r²SCAN relaxation of the perfect cell in VASP, with core levels (120 atoms): 508 s on 16 vCPUs (AMD EPYC).", "r²SCAN single point in VASP, and its Bader charges in critic2, 3 runs (119 to 120 atoms): 456 to 544 s each on 16 vCPUs (AMD EPYC).", "r²SCAN single points without a core hole and with each, in VASP, from a semilocal warm-up, 4 runs (119 to 120 atoms): 385 to 1,035 s each on 16 vCPUs (AMD EPYC, Intel Xeon).", "HSE06 single point without a core hole, in VASP, from a semilocal warm-up, 3 runs (119 to 120 atoms): 1,167 to 1,614 s each on 16 vCPUs (AMD EPYC, Intel Xeon).", "HSE06 single point with a core hole, in VASP, from a semilocal warm-up, 6 runs (119 to 120 atoms): 1,012 to 2,165 s each on 16 vCPUs (AMD EPYC, Intel Xeon).", "PBEsol single points without a core hole and with each, in VASP, from a semilocal warm-up, 4 runs (119 to 120 atoms): 322 to 849 s each on 16 vCPUs (AMD EPYC, Intel Xeon).", "PBEsol single point without a core hole, in VASP, from a semilocal warm-up (120 atoms): 215 s on 16 vCPUs (AMD EPYC)."]}